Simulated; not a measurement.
{"series": "Capture at the levels of F_C–Si_C in 4H-SiC", "what_changes": "the charge", "about": "These values are gathered from the members' own records, and the series may have further members that aren't given here. A pair of members is compared in the methods that have both. The methods disagree on it if two put it in opposite orders, each by more than any stated margin, and it's otherwise too close to tell if one is within that margin. Signs are counted likewise. A percentage is null where the mean size is within the margin. Agreement between methods doesn't show that they're right.", "quantities": [{"quantity": "the level above the valence band, in eV", "methods_and_checks": ["DFT, in supercells of 120 to 224 sites, with the screened hybrid HSE06, r²SCAN with 1/ε∞ of exact exchange (DD-r²SCAN), the middle-range hybrid HISS and plain r²SCAN. Each has its own band edges and its own curves, along the line between the two charges' minima. A small v is a vacancy. HSE06's levels passed their lab check, missing 55 measured ones, mostly in Si, Ge and GaN, by 0.13 eV on average (10% of the gap), while HISS's and r²SCAN's failed it. HSE06's differences within a host missed by 0.14 eV, nearly their own mean size, its only three in oxides were about 0.4 eV too shallow, and no gate oxide or silicon nitride was checked."], "members": [{"member": "(+3/+2)", "note": "It lies on the quasi-cubic site of C and the quasi-cubic site of C. +2 is never the stable charge. Its own record has further notes.", "HSE06": 0.84, "DD-r²SCAN": 0.91, "HISS": 1.19, "r²SCAN": 0.37}, {"member": "(+2/+1)", "note": "It lies on the quasi-cubic site of C and the quasi-cubic site of C. +2 is never the stable charge. Its own record has further notes. It's outside the gap in r²SCAN.", "HSE06": 0.22, "DD-r²SCAN": 0.4, "HISS": 0.5, "r²SCAN": -0.07}, {"member": "(+1/0)", "note": "It lies on the quasi-cubic site of C and the quasi-cubic site of C.", "HSE06": 2.78, "DD-r²SCAN": 2.91, "HISS": 3.18, "r²SCAN": 2.34}, {"member": "(0/-1)", "note": "It lies on the quasi-cubic site of C and the quasi-cubic site of C. It's outside the gap in r²SCAN.", "HSE06": 3.03, "DD-r²SCAN": 3.25, "HISS": 3.48, "r²SCAN": 2.65}], "agreement": {"margin": 0.03, "all methods": {"on_each_pair's_order": {"agree": 6, "disagree": 0}}, "DD-r²SCAN against HSE06": {"on_each_member's_sign": {"agree": 4, "disagree": 0}, "on_each_pair's_order": {"agree": 6, "disagree": 0}, "mean_difference": 0.15, "mean_absolute_difference_as_percent_of_the_mean_size": 8.7, "mean_absolute_difference_in_changes_between_members_as_percent_of_their_mean_size": 4.8}, "HISS against HSE06": {"on_each_member's_sign": {"agree": 4, "disagree": 0}, "on_each_pair's_order": {"agree": 6, "disagree": 0}, "mean_difference": 0.37, "mean_absolute_difference_as_percent_of_the_mean_size": 21.5, "mean_absolute_difference_in_changes_between_members_as_percent_of_their_mean_size": 5.4}, "r²SCAN against HSE06": {"on_each_pair's_order": {"agree": 6, "disagree": 0}, "mean_difference": -0.395, "mean_absolute_difference_as_percent_of_the_mean_size": 23.0, "mean_absolute_difference_in_changes_between_members_as_percent_of_their_mean_size": 5.8}}}, {"quantity": "the mean of the two charges' relaxation energies, in eV", "methods_and_checks": ["DFT, in supercells of 120 to 224 sites, with the screened hybrid HSE06, r²SCAN with 1/ε∞ of exact exchange (DD-r²SCAN), the middle-range hybrid HISS and plain r²SCAN. Each has its own band edges and its own curves, along the line between the two charges' minima. A small v is a vacancy. These missed their lab check: 20 in HSE06, mostly in GaN, were too large by 0.17 eV on average (53% of their mean), as an offset and not a factor, though changes within a host were good to 28%."], "members": [{"member": "(+3/+2)", "note": "It lies on the quasi-cubic site of C and the quasi-cubic site of C. +2 is never the stable charge. Its own record has further notes.", "HSE06": 0.93, "DD-r²SCAN": 0.98, "HISS": 1.07, "r²SCAN": 0.85}, {"member": "(+2/+1)", "note": "It lies on the quasi-cubic site of C and the quasi-cubic site of C. +2 is never the stable charge. Its own record has further notes.", "HSE06": 0.72, "DD-r²SCAN": 0.76, "HISS": 0.89, "r²SCAN": 0.62}, {"member": "(+1/0)", "note": "It lies on the quasi-cubic site of C and the quasi-cubic site of C. HSE06's, DD-r²SCAN's, HISS's and r²SCAN's rest on an extended curve.", "HSE06": 0.7, "DD-r²SCAN": 0.8, "HISS": 0.86, "r²SCAN": 0.67}, {"member": "(0/-1)", "note": "It lies on the quasi-cubic site of C and the quasi-cubic site of C.", "HSE06": 0.45, "DD-r²SCAN": 0.5, "HISS": 0.55, "r²SCAN": 0.4}], "agreement": {"margin": 0.03, "all methods": {"on_each_member's_sign": {"agree": 4, "disagree": 0}, "on_each_pair's_order": {"agree": 5, "disagree": 0}}, "DD-r²SCAN against HSE06": {"on_each_member's_sign": {"agree": 4, "disagree": 0}, "on_each_pair's_order": {"agree": 5, "disagree": 0}, "mean_difference": 0.06, "mean_absolute_difference_as_percent_of_the_mean_size": 8.6, "mean_absolute_difference_in_changes_between_members_as_percent_of_their_mean_size": 12.3}, "HISS against HSE06": {"on_each_member's_sign": {"agree": 4, "disagree": 0}, "on_each_pair's_order": {"agree": 5, "disagree": 0}, "mean_difference": 0.143, "mean_absolute_difference_as_percent_of_the_mean_size": 20.4, "mean_absolute_difference_in_changes_between_members_as_percent_of_their_mean_size": 15.8}, "r²SCAN against HSE06": {"on_each_member's_sign": {"agree": 4, "disagree": 0}, "on_each_pair's_order": {"agree": 5, "disagree": 0}, "mean_difference": -0.065, "mean_absolute_difference_as_percent_of_the_mean_size": 9.3, "mean_absolute_difference_in_changes_between_members_as_percent_of_their_mean_size": 16.4}}}, {"quantity": "the classical barrier to capturing an electron, in eV, where the level is in the gap and the curves give one under 2.5", "methods_and_checks": ["DFT, in supercells of 120 to 224 sites, with the screened hybrid HSE06, r²SCAN with 1/ε∞ of exact exchange (DD-r²SCAN), the middle-range hybrid HISS and plain r²SCAN. Each has its own band edges and its own curves, along the line between the two charges' minima. A small v is a vacancy. These missed their lab check: half of 16 in HSE06 were 0.12 to 2.3 eV where the measured activation energy is under 0.09, so a high one doesn't show that the real capture is slow."], "members": [{"member": "(+3/+2)", "note": "It lies on the quasi-cubic site of C and the quasi-cubic site of C. +2 is never the stable charge. Its own record has further notes. HSE06's is not found, as the level stops moving. In HSE06 the carrier moves to other atoms on the way to the conduction band, and the curves follow it."}, {"member": "(+2/+1)", "note": "It lies on the quasi-cubic site of C and the quasi-cubic site of C. +2 is never the stable charge. Its own record has further notes. HSE06's is over 2.5."}, {"member": "(+1/0)", "note": "It lies on the quasi-cubic site of C and the quasi-cubic site of C. HSE06's, DD-r²SCAN's, HISS's and r²SCAN's rest on an extended curve.", "HSE06": 0.04, "DD-r²SCAN": 0.01, "HISS": 0.04, "r²SCAN": 0.06}, {"member": "(0/-1)", "note": "It lies on the quasi-cubic site of C and the quasi-cubic site of C.", "HSE06": 0.06, "DD-r²SCAN": 0.02, "HISS": 0.05}], "agreement": {"margin": 0.03, "all methods": {"on_each_member's_sign": {"agree": 0, "disagree": 0}, "on_each_pair's_order": {"agree": 0, "disagree": 0}}, "DD-r²SCAN against HSE06": {"on_each_member's_sign": {"agree": 0, "disagree": 0}, "on_each_pair's_order": {"agree": 0, "disagree": 0}, "mean_difference": -0.035, "mean_absolute_difference_as_percent_of_the_mean_size": 70.0, "mean_absolute_difference_in_changes_between_members_as_percent_of_their_mean_size": null}, "HISS against HSE06": {"on_each_member's_sign": {"disagree": 0}, "on_each_pair's_order": {"agree": 0, "disagree": 0}, "mean_difference": -0.005, "mean_absolute_difference_as_percent_of_the_mean_size": 10.0, "mean_absolute_difference_in_changes_between_members_as_percent_of_their_mean_size": null}}}, {"quantity": "the classical barrier to capturing a hole, in eV, where the level is in the gap and the curves give one under 2.5", "methods_and_checks": ["DFT, in supercells of 120 to 224 sites, with the screened hybrid HSE06, r²SCAN with 1/ε∞ of exact exchange (DD-r²SCAN), the middle-range hybrid HISS and plain r²SCAN. Each has its own band edges and its own curves, along the line between the two charges' minima. A small v is a vacancy. These missed their lab check: half of 16 in HSE06 were 0.12 to 2.3 eV where the measured activation energy is under 0.09, so a high one doesn't show that the real capture is slow."], "members": [{"member": "(+3/+2)", "note": "It lies on the quasi-cubic site of C and the quasi-cubic site of C. +2 is never the stable charge. Its own record has further notes.", "HSE06": 0.09, "DD-r²SCAN": 0.07, "HISS": 0.03}, {"member": "(+2/+1)", "note": "It lies on the quasi-cubic site of C and the quasi-cubic site of C. +2 is never the stable charge. Its own record has further notes. HSE06's, DD-r²SCAN's and HISS's rest on an extended curve.", "DD-r²SCAN": 0.07, "HISS": 0.06}, {"member": "(+1/0)", "note": "It lies on the quasi-cubic site of C and the quasi-cubic site of C. HSE06's is over 2.5."}, {"member": "(0/-1)", "note": "It lies on the quasi-cubic site of C and the quasi-cubic site of C. HSE06's is over 2.5."}]}]}